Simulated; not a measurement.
{"formula": "Fe2Al", "space_group": "I4_1/amd", "property": "Bader charges", "method": {"name": "r²SCAN, with Bader's analysis of the density", "program": "our DFT code", "known_error": "In our tests on over 100 crystals, our DFT code's and VASP's mean charges of an element differed by 0.01 e in the median, and by about 0.3 e at most, in perchlorates, where our DFT code's match a calculation with all the electrons."}, "notes": ["Sites are numbered by element in the order of the structure's list, and are given only where an element's atoms differ by 0.05 e or more.", "A Bader charge is not an oxidation state: in a salt it's usually smaller, and in an alloy it also counts how the atoms share the space.", "Our own script averages the atoms' charges, and gives any maximum of the density on a bond between two like atoms of a non-metal or metalloid to those atoms.", "Electrons between the atoms, as in an electride, count as an atom's unless the density has a maximum there.", "The remaining notes are on the crystal's structure and ground state.", "r²SCAN puts the magnetic metals Cr, Fe and Co too low in energy beside many of their compounds, so one that has been made can seem unstable, most of all where that element is among its competing phases.", "r²SCAN can give a metal moments that are too large, or that the real one lacks, and can choose the wrong order."], "structure": {"origin_choice": 2, "cell": {"a": 3.633, "c": 22.664}, "sites": [["Fe", "8e", 0, 0.25, 0.1253], ["Fe", "8e", 0, 0.25, 0.2915], ["Al", "8e", 0, 0.25, 0.7941]], "relaxed_in": "r²SCAN", "starting_structure": "a calculated one from the Alexandria database"}, "values": {"mean_charges_e": {"Fe": -0.6, "Al": 1.2}, "charges_of_unlike_sites_e": {"Fe1": -0.38, "Fe2": -0.82}, "mean_basin_volumes_Å3": {"Fe": 14.4, "Al": 8.5}}, "ground_state": {"method": "r²SCAN", "program": "our DFT code", "energy_above_hull_meV_per_atom": 48, "magnetic_order": "ferromagnetic"}, "notes_on_the_results": {"notes": ["The remaining notes are on the crystal's structure and ground state.", "The crystal lies 48 meV per atom above another structure of this formula, one from Alexandria in space group P-3m1."]}, "run_times": {"this_property": ["Our DFT code, r²SCAN single point with Bader charges (12 atoms, 675 k-points, spin-polarised): 33 s on 16 vCPUs (AMD EPYC)."]}}